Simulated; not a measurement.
{"formula": "PtCu2Ga2", "space_group": "C2/m", "property": "plasma frequency and Fermi velocity", "method": {"name": "r²SCAN", "program": "The DFT code and BoltzTraP2 26.3.1", "known_error": "In our tests on 28 metals, its plasma frequencies missed the measured ones by 13% in the median and were mostly too high, most of all in the magnets Fe and FeSn, at 1.7 and 2.6 times the measured."}, "notes": ["BoltzTraP2 interpolated the bands from 2295 irreducible k-points. The sums over the Fermi surface are at 300 K, without spin–orbit coupling. The plasma frequency is Drude's, unscreened. All electrons are taken to have one mean free path λ, which isn't calculated. Correlations that make electrons heavier are left out."], "structure": {"cell": {"a": 8.192, "b": 3.591, "c": 6.21, "beta": 132.27}, "sites": [["Pt", "2a", 0, 0, 0], ["Cu", "4i", 0.1942, 0, 0.5889], ["Ga", "4i", 0.4124, 0, 0.2183]], "relaxed_in": "r²SCAN", "starting_structure": "a calculated one from the Alexandria database"}, "values": {"plasma_frequency_eV": 6.48, "rms_fermi_velocity_1e5_m_per_s": 9.01, "resistivity_times_mean_free_path_1e-16_ohm_m2": 11.3, "lowest_plasma_frequency_eV": 5.64, "highest_plasma_frequency_eV": 7.55, "resistivity_times_mean_free_path_along_best_axis_1e-16_ohm_m2": 8.43, "resistivity_times_mean_free_path_along_worst_axis_1e-16_ohm_m2": 14.0}, "ground_state": {"method": "r²SCAN", "program": "dft", "energy_above_hull_meV_per_atom": 71, "magnetic_order": "none"}, "notes_on_the_results": {"notes": ["The plasma frequency is 7.55 eV at 13° from a, 6.08 along b and 5.64 at 13° from the normal to the ab plane, with a root mean square of 6.48. On their own k-mesh, these sums have 0.27 states per eV and atom at the Fermi level.", "The resistivity times λ is 8.43 × 10⁻¹⁶ Ω m² at 16° from a, 13.1 along b and 14.0 at 16° from the normal to the ab plane, with a harmonic mean of 11.3."]}, "run_times": {"this_property": ["r²SCAN single point with band energies, 3 runs (5 atoms, 672 k-points): from 19 s (bands at 296 k-points) to 23 s (bands at 320 k-points) on 4 vCPUs (AMD EPYC), summing to 63 s.", "r²SCAN single point with band energies, 3 runs (5 atoms, 672 k-points): from 11 s (bands at 814 k-points) to 12 s (bands at 1,147 k-points) on 16 vCPUs (AMD EPYC), summing to 35 s.", "BoltzTraP2, band interpolation and Boltzmann transport, 3 runs (5 atoms, 3 bands): from 8 s (296 irreducible k-points) to 27 s (2,295 irreducible k-points) on 4 vCPUs (Intel Xeon), summing to 47 s.", "Together these used 17 vCPU-minutes."]}}